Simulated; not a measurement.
{"formula": "Y4N2Se2S", "space_group": "C2/m", "property": "Seebeck coefficient against doping and temperature", "of": {"carriers": "electrons"}, "method": {"name": "Boltzmann equation at a constant relaxation time, on HSE06's bands with spin–orbit coupling, as our own script fitted them to its levels and r²SCAN's", "program": "The DFT code and BoltzTraP2 26.3.1", "known_error": "In our only tests with gaps over 1 eV in r²SCAN, on three oxides and TiCoSb, whose gaps reach 2.2 eV, it fell short of all 14 measured coefficients, typically by a third."}, "notes": ["BoltzTraP2 interpolated the bands from 391 k-points that symmetry leaves distinct, and misses further points near the edges by about 1 meV.", "Each mass is that of one parabolic band with as many electrons and the same conductivity or Seebeck coefficient.", "While one sign of carrier conducts, the coefficient depends on how the relaxation time changes with energy, and not on its length. The second set of values has scattering in proportion to the density of states, which in doped crystals missed measurements by more, nearly always falling short, and sometimes had the wrong sign.", "The highest power factor is sought among the dopings of 10¹⁷ to 10²¹ per cm³ that give the coefficient the carriers' own sign, and leave the Fermi level within 0.5 eV of the gap.", "Doping only moves the Fermi level in the static crystal's bands, which is crude at 10²¹ per cm³. Phonon drag and polarons are left out, and whether the crystal can be so doped or so heated isn't calculated.", "The remaining notes are on the crystal's structure and ground state.", "The gap in r²SCAN is typically 20 to 30% too narrow, by our tests."], "caution": "Some of these results are doubtful; see the notes after them.", "values": {"net_doping_per_cm3": [1e+18, 1e+19, 1e+20, 1e+21], "seebeck_coefficient_microvolt_per_K": {"300 K": [-584, -386, -191, -29], "600 K": [-642, -444, -245, -57], "900 K": [-673, -475, -276, -80]}, "seebeck_coefficient_with_scattering_by_density_of_states_microvolt_per_K": {"300 K": [-565, -369, -185, -23], "600 K": [-639, -441, -244, -50], "900 K": [-671, -472, -274, -77]}, "seebeck_coefficient_by_axis_microvolt_per_K": {"best conducting": {"300 K": [-584, -386, -190, -30], "600 K": [-642, -443, -245, -60], "900 K": [-674, -475, -277, -85]}, "second": {"300 K": [-596, -398, -204, -26], "600 K": [-653, -454, -255, -46], "900 K": [-675, -477, -276, -62]}, "third": {"300 K": [-533, -335, -140, -14], "600 K": [-592, -393, -196, -34], "900 K": [-628, -430, -233, -72]}}, "conductivity_over_relaxation_time_1e18_per_ohm_m_s": {"300 K": [0.03, 0.3, 3.0, 28], "600 K": [0.03, 0.3, 3.0, 27], "900 K": [0.029, 0.29, 2.9, 26]}, "conductivity_over_relaxation_time_by_axis_1e18_per_ohm_m_s": {"best conducting": {"300 K": [0.073, 0.73, 7.3, 66], "600 K": [0.071, 0.71, 7.1, 65], "900 K": [0.069, 0.69, 6.8, 63]}, "second": {"300 K": [0.015, 0.15, 1.5, 17], "600 K": [0.016, 0.16, 1.6, 16], "900 K": [0.016, 0.16, 1.6, 14]}, "third": {"300 K": [0.0034, 0.033, 0.28, 0.98], "600 K": [0.0022, 0.022, 0.2, 0.96], "900 K": [0.0017, 0.017, 0.16, 0.95]}}, "fermi_level_above_the_conduction_band_bottom_eV": {"300 K": [-0.11, -0.05, 0.02, 0.22], "600 K": [-0.27, -0.15, -0.02, 0.22], "900 K": [-0.45, -0.27, -0.08, 0.21]}, "conductivity_mass_in_electron_masses": {"300 K": [0.93, 0.93, 0.93, 1.0], "600 K": [0.95, 0.95, 0.95, 1.0], "900 K": [0.98, 0.98, 0.98, 1.1]}, "seebeck_mass_in_electron_masses": {"300 K": [2.0, 2.0, 1.9, 0.96], "600 K": [1.6, 1.6, 1.5, 0.97], "900 K": [1.3, 1.3, 1.3, 0.93]}, "highest_power_factor_over_relaxation_time_1e10_W_per_m_K2_s": {"300 K": 11, "600 K": 20, "900 K": 28}, "doping_at_that_power_factor_per_cm3": {"300 K": 1e+20, "600 K": 2e+20, "900 K": 3e+20}, "seebeck_coefficient_at_that_power_factor_microvolt_per_K": {"300 K": -165, "600 K": -173, "900 K": -176}, "gap_of_these_bands_eV": 2.38}, "structure": {"cell": {"a": 13.254, "b": 3.905, "c": 10.077, "beta": 129.8}, "sites": [["Y", "4i", 0.241, 0, 0.3561], ["Y", "4i", 0.4415, 0, 0.1438], ["N", "4i", 0.3531, 0, 0.6403], ["Se", "4i", 0.165, 0, 0.7725], ["S", "2a", 0, 0, 0]], "relaxed_in": "r²SCAN", "starting_structure": "a calculated one, made by putting other elements into a structure from the Materials Project or the Crystallography Open Database and relaxing it with the learned potential PET-OMat"}, "ground_state": {"method": "r²SCAN", "program": "dft", "energy_above_hull_meV_per_atom": 0, "magnetic_order": "none"}, "notes_on_the_results": {"notes": ["The bands are r²SCAN's, corrected by a fit to HSE06's own levels at 46 k-points. Near the edges the fit misses a point that is left out of it by about 7 meV, on average.", "The bands have a gap of 2.38 eV, against a gap of 1.79 eV in r²SCAN with spin–orbit coupling.", "Within 0.3 eV of their bottom, the conduction bands have minima at the zone-boundary point k = (1, 0, 0) (one valley). Here k is in the reciprocal axes of the conventional cell. Valleys with a barrier of under 15 meV between them count as one.", "The values without an axis are for grains of all orientations side by side. In so low a symmetry the axes are the conductivity's principal ones, which are found anew at each doping and temperature. It can conduct under 5% as well along the third as it does at best, so the coefficient there is of little use."]}, "run_times": {"this_property": ["r²SCAN+SOC single point with band energies, 7 runs (9 atoms, 48 k-points): from 10 s (bands at 12 k-points) to 25 s (bands at 85 k-points) on 16 vCPUs (AMD EPYC), summing to 2.1 min.", "Gaussian-process model of a hybrid's correction to the bands, 3 runs: 1 to 2 s each on 4 vCPUs (Intel Xeon), summing to 4 s.", "HSE06+SOC single point with band energies, 2 runs (9 atoms, 24 k-points, light settings): 69 s (bands at 15 k-points) and 95 s (bands at 19 k-points) on 16 vCPUs (AMD EPYC).", "BoltzTraP2, band interpolation and Boltzmann transport (9 atoms, 7 bands, 391 irreducible k-points): 5 s on 4 vCPUs (Intel Xeon).", "BoltzTraP2, band interpolation and search for valleys (9 atoms, 7 bands, 391 irreducible k-points): 4 s on 4 vCPUs (Intel Xeon).", "Together these used 79 vCPU-minutes."]}}